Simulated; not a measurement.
{"material": "amorphous SiO₂/largely crystalline HfO₂ with an oxide layer of 50% Pr and 50% W", "family": "dipole layers between amorphous silica and largely crystalline hafnia", "design": {"dopant": "Pr", "codopant": "W", "share": 50}, "added_cations_1e14_per_cm2": {"Pr": 3.63, "W": 3.63}, "method": "Learned potentials made this structure. NEP89 quenched the two films, and PET-MAD relaxed them, and then, with every mass set to 25 u, melted the middle of the stack at 5000 K, held it at 3200 K for 4.5 ps, cooled it to 1400 K in 9 ps and then to 100 K, and relaxed it. r²SCAN in our DFT code at 500 eV (PAW, Γ point, dipole correction) then relaxed it for up to 12 steps, towards 0.12 eV/Å. Atoms tagged 0 stayed where the potentials put them, and those tagged 2 moved as one body. The undoped stacks' and crystalline oxides' values were calculated beforehand in our DFT code, with the same PAW files. A threshold shift is the vacuum step of a blank, which is the same stack with a layer of HfO₂, less this stack's. The learned potential is poor for open 4f shells, so it melted La in place of Pr, and only the DFT relaxation tells the two apart. There Pr is trivalent, with its 4f electrons held in the core, so their levels are left out of the gap.", "check_against_measurements": "This method missed its check: for six elements, differences between mean shifts were 0.32 V off, where 0.25 was allowed and predicting no change gives 0.44. That supports a large change's direction, and not its size. The other quantities are unchecked. No measured shift was compared for Pr. No measured shift was compared for W.", "limits": "There is no silicon channel, gate metal or fixed charge, and the layer was put at the interface by hand. The potentials have no explicit long-range electrostatics. PET-MAD's energies favour large dipoles more than r²SCAN's do, so it probably exaggerates differences between layers. The slab's free faces can set its gap. The melt's height is fixed by an assumed volume for each oxide, which the added thickness mostly repeats.", "note": "This is one small glass. Its step scatters from glass to glass by 0.6 to 1.2 V, depending on the layer, so only the mean of many is a prediction. A state's shares are as our DFT code divides it among the atoms, and another division would give other shares.", "caution": "Some of these results are doubtful; see the notes after them.", "zero_of_the_shifts": "The blank only adds HfO₂ to HfO₂, which should shift nothing, yet its vacuum step lies 0.26 ± 0.05 V from that of the stack with no layer, for an unknown cause. So the zero of these shifts is unsure by about that much, and those from the blank were mostly more negative than the measured ones.", "threshold_shift_of_all_cells_V": {"mean": -0.408, "standard_error": 0.081, "cells": 127, "mean_from_the_stack_with_no_layer": -0.145}, "r2SCAN": {"vacuum_step_hafnia_less_silica_eV": -0.489, "slab_gap_eV": 3.307, "highest_filled_state_shares": {"Si": 0.0, "O": 0.96, "Hf": 0.04, "W": 0.0, "Pr": 0.0}, "lowest_empty_state_shares": {"Si": 0.0, "O": 0.38, "Hf": 0.04, "W": 0.51, "Pr": 0.07}, "threshold_shift_V": -0.903, "largest_force_left_eV_per_angstrom": 0.095, "dopants": {"Pr": {"effective_coordination_number": 5.73, "oxygen_bond_angstrom": 2.438, "share_of_its_oxygens_on_Si": 0.14, "share_of_its_oxygens_on_Hf": 0.52}, "W": {"effective_coordination_number": 4.73, "oxygen_bond_angstrom": 1.856, "share_of_its_oxygens_on_Si": 0.0, "share_of_its_oxygens_on_Hf": 0.57}}, "Si_O_Si_bridges": 48, "oxygens_on_one_Si": 1, "O_O_bonds": 0}, "structure_from_the_learned_potentials": {"cell_angstrom": [10.5, 10.5, 30.0], "elements": "Si O O O O O O O O O Si Si O Si O O O O O Si O O Si Si Si O O Si O O O O O Si Si Si Si O O O Si O Si O O Si O Si O O O O O O O Si Si O O Si O Si Si O O Si O O O O O Si Hf Hf O Hf Hf O O O Hf O Hf O O O O O O O O O O O Hf Hf O O O O O O O O O O O Hf O O O Hf O Hf Hf O Hf O O Hf O Hf Hf O O Hf O O Hf O O Hf Hf O Hf O O O Hf O Hf O O Hf W W O O O O O O Pr Pr O O O Pr O O O O W O O Pr O O W O", "tags": "01001000000011111010000110011010001111010101011010101011001001100001111011121212221222222221112211222112122112121211121212221112211121211112122111111111111111111111111111", "positions_angstrom": [[1.001, 0.464, 6.18], [0.818, 9.213, 9.907], [0.733, 9.462, 5.554], [10.414, 1.648, 5.839], [2.798, 8.738, 11.692], [9.079, 9.995, 8.518], [3.467, 5.588, 7.393], [7.79, 6.24, 5.192], [2.524, 7.428, 5.567], [0.857, 7.606, 7.505], [3.625, 1.691, 6.644], [9.263, 5.832, 5.775], [9.015, 1.844, 12.246], [4.212, 9.447, 11.471], [6.2, 1.928, 12.23], [3.395, 1.756, 14.675], [7.392, 6.622, 11.492], [1.061, 4.887, 7.742], [0.819, 10.375, 12.307], [0.24, 6.236, 8.135], [2.949, 3.075, 7.131], [9.174, 3.035, 7.872], [0.988, 7.881, 5.903], [8.186, 5.252, 11.246], [2.345, 3.716, 11.095], [4.939, 6.402, 5.244], [7.831, 2.153, 5.814], [0.147, 1.432, 11.868], [0.306, 6.316, 9.737], [4.55, 7.909, 7.325], [4.795, 1.805, 10.042], [6.599, 3.22, 7.872], [0.977, 0.293, 7.786], [2.572, 4.368, 8.005], [7.632, 2.447, 11.666], [0.054, 10.422, 9.097], [0.537, 6.131, 11.32], [7.446, 9.011, 10.372], [10.41, 6.859, 5.183], [5.416, 8.453, 11.951], [3.802, 6.824, 6.36], [7.69, 2.329, 10.061], [9.294, 2.764, 6.248], [8.119, 4.797, 9.674], [5.089, 1.95, 5.976], [6.481, 7.806, 10.894], [2.786, 4.031, 9.576], [7.906, 3.385, 8.849], [1.194, 2.641, 11.311], [3.947, 0.714, 7.878], [4.108, 0.418, 12.189], [9.305, 6.053, 7.399], [10.305, 1.009, 10.253], [6.349, 5.993, 7.354], [1.825, 5.166, 11.717], [4.693, 1.844, 11.65], [7.565, 9.588, 8.848], [6.233, 4.165, 5.418], [0.588, 7.601, 11.985], [6.339, 5.727, 5.748], [6.504, 0.295, 8.622], [4.967, 0.517, 9.07], [1.217, 9.018, 11.463], [2.498, 0.951, 5.733], [7.126, 8.416, 7.829], [6.422, 2.822, 6.285], [9.533, 4.225, 5.523], [9.716, 5.339, 11.84], [5.675, 7.154, 9.645], [3.69, 3.15, 11.95], [4.482, 9.714, 9.898], [5.906, 7.376, 8.06], [1.64, 8.694, 20.493], [8.567, 7.331, 20.916], [3.392, 9.915, 17.321], [8.802, 7.044, 24.389], [5.404, 8.868, 20.397], [1.798, 8.298, 22.804], [10.021, 1.756, 20.247], [1.802, 0.323, 22.999], [3.551, 9.71, 23.288], [5.301, 8.298, 22.806], [8.814, 0.114, 20.274], [0.054, 5.894, 24.812], [3.551, 3.087, 24.759], [8.801, 5.571, 23.002], [0.051, 8.334, 24.761], [5.3, 3.047, 22.803], [7.047, 3.086, 24.758], [7.051, 8.336, 24.764], [3.552, 0.647, 24.813], [2.63, 6.062, 16.022], [3.454, 9.311, 21.113], [9.407, 2.114, 16.419], [3.552, 4.459, 23.288], [0.051, 9.709, 23.29], [0.486, 1.898, 13.546], [8.085, 6.997, 16.842], [0.052, 3.086, 24.757], [7.05, 0.647, 24.817], [1.802, 3.049, 22.803], [8.909, 3.39, 18.61], [6.674, 7.007, 20.86], [3.552, 5.896, 24.815], [3.548, 4.817, 21.137], [8.8, 8.298, 22.806], [5.303, 0.322, 22.998], [8.028, 8.871, 17.561], [8.031, 6.227, 14.054], [5.3, 5.573, 22.999], [7.506, 2.086, 14.708], [7.051, 9.709, 23.292], [8.867, 5.632, 19.956], [1.803, 7.043, 24.386], [5.663, 2.114, 20.894], [0.106, 4.261, 21.217], [1.732, 0.836, 14.701], [8.8, 0.322, 23.003], [8.59, 0.442, 18.283], [5.302, 1.794, 24.386], [7.566, 1.721, 20.692], [8.801, 1.794, 24.388], [5.301, 7.044, 24.388], [7.05, 5.897, 24.812], [4.451, 7.189, 19.702], [8.438, 5.297, 17.989], [5.011, 0.514, 19.962], [0.052, 0.646, 24.813], [1.802, 1.796, 24.386], [6.237, 1.876, 17.169], [1.004, 6.848, 20.603], [1.758, 5.03, 20.31], [7.05, 4.46, 23.288], [10.454, 9.586, 21.178], [0.052, 4.459, 23.287], [6.204, 8.872, 18.469], [7.214, 9.589, 21.191], [6.908, 4.217, 21.175], [8.838, 3.467, 20.629], [1.804, 5.574, 22.996], [10.491, 1.968, 18.26], [3.547, 8.337, 24.758], [8.8, 3.048, 22.804], [5.44, 5.39, 20.122], [1.723, 4.858, 17.052], [7.688, 1.367, 16.297], [10.166, 9.154, 17.03], [2.569, 5.654, 18.546], [8.862, 8.535, 19.399], [1.841, 8.279, 18.441], [1.101, 0.204, 18.852], [0.008, 5.428, 17.374], [3.978, 1.604, 17.916], [9.463, 3.623, 14.461], [5.748, 7.28, 15.698], [6.428, 5.435, 18.428], [3.199, 3.599, 16.831], [4.135, 7.602, 17.417], [5.699, 4.793, 14.636], [1.295, 1.141, 16.639], [7.619, 4.019, 12.14], [1.293, 3.453, 18.664], [1.381, 9.654, 17.268], [7.909, 4.504, 16.148], [1.719, 9.455, 15.392], [3.505, 4.021, 14.589], [7.567, 10.104, 15.958], [1.078, 4.003, 15.402], [6.908, 5.933, 15.338], [4.952, 3.284, 19.545]]}, "structure_after_r2SCAN": {"cell_angstrom": [10.5, 10.5, 30.0], "elements": "Si O O O O O O O O O Si Si O Si O O O O O Si O O Si Si Si O O Si O O O O O Si Si Si Si O O O Si O Si O O Si O Si O O O O O O O Si Si O O Si O Si Si O O Si O O O O O Si Hf Hf O Hf Hf O O O Hf O Hf O O O O O O O O O O O Hf Hf O O O O O O O O O O O Hf O O O Hf O Hf Hf O Hf O O Hf O Hf Hf O O Hf O O Hf O O Hf Hf O Hf O O O Hf O Hf O O Hf W W O O O O O O Pr Pr O O O Pr O O O O W O O Pr O O W O", "tags": "01001000000011111010000110011010001111010101011010101011001001100001111011121212221222222221112211222112122112121211121212221112211121211112122111111111111111111111111111", "positions_angstrom": [[1.001, 0.464, 6.18], [0.811, 9.2, 9.889], [0.733, 9.462, 5.554], [10.414, 1.648, 5.839], [2.788, 8.745, 11.666], [9.079, 9.995, 8.518], [3.467, 5.588, 7.393], [7.79, 6.24, 5.192], [2.524, 7.428, 5.567], [0.857, 7.606, 7.505], [3.625, 1.691, 6.644], [9.263, 5.832, 5.775], [9.058, 1.884, 12.209], [4.206, 9.449, 11.472], [6.213, 1.928, 12.222], [3.538, 1.881, 14.622], [7.396, 6.622, 11.44], [1.061, 4.887, 7.742], [0.794, 10.395, 12.247], [0.24, 6.236, 8.135], [2.949, 3.075, 7.131], [9.174, 3.035, 7.872], [0.988, 7.881, 5.903], [8.19, 5.253, 11.232], [2.374, 3.728, 11.066], [4.939, 6.402, 5.244], [7.831, 2.153, 5.814], [0.182, 1.455, 11.817], [0.298, 6.32, 9.734], [4.55, 7.909, 7.325], [4.787, 1.81, 10.046], [6.599, 3.22, 7.872], [0.977, 0.293, 7.786], [2.572, 4.368, 8.005], [7.648, 2.458, 11.673], [0.053, 10.416, 9.093], [0.542, 6.136, 11.317], [7.434, 9.018, 10.369], [10.41, 6.859, 5.183], [5.4, 8.437, 11.948], [3.802, 6.824, 6.36], [7.682, 2.34, 10.062], [9.294, 2.764, 6.248], [8.134, 4.798, 9.66], [5.089, 1.95, 5.976], [6.472, 7.813, 10.889], [2.85, 4.083, 9.568], [7.906, 3.385, 8.849], [1.241, 2.632, 11.17], [3.947, 0.714, 7.878], [4.111, 0.422, 12.183], [9.305, 6.053, 7.399], [10.294, 1.025, 10.212], [6.349, 5.993, 7.354], [1.833, 5.167, 11.706], [4.701, 1.848, 11.659], [7.565, 9.588, 8.848], [6.233, 4.165, 5.418], [0.586, 7.603, 11.981], [6.339, 5.727, 5.748], [6.504, 0.295, 8.622], [4.967, 0.521, 9.078], [1.204, 9.029, 11.454], [2.498, 0.951, 5.733], [7.126, 8.416, 7.829], [6.422, 2.822, 6.285], [9.533, 4.225, 5.523], [9.725, 5.329, 11.834], [5.664, 7.16, 9.638], [3.71, 3.18, 11.944], [4.49, 9.716, 9.901], [5.906, 7.376, 8.06], [1.656, 8.856, 20.286], [8.621, 7.455, 20.733], [3.486, 9.964, 17.2], [8.827, 7.153, 24.206], [5.436, 8.968, 20.225], [1.823, 8.407, 22.622], [10.07, 1.844, 20.113], [1.826, 0.432, 22.816], [3.576, 9.819, 23.105], [5.326, 8.407, 22.624], [8.838, 0.215, 20.095], [0.079, 6.003, 24.629], [3.576, 3.196, 24.576], [8.826, 5.68, 22.82], [0.076, 8.443, 24.578], [5.324, 3.156, 22.62], [7.072, 3.195, 24.576], [7.075, 8.445, 24.581], [3.577, 0.756, 24.63], [2.754, 6.149, 15.84], [3.478, 9.424, 20.916], [9.587, 2.191, 16.266], [3.576, 4.568, 23.105], [0.076, 9.818, 23.108], [0.582, 1.996, 13.425], [8.257, 7.095, 16.706], [0.076, 3.194, 24.574], [7.075, 0.756, 24.635], [1.826, 3.158, 22.62], [8.995, 3.474, 18.443], [6.732, 7.11, 20.679], [3.577, 6.005, 24.632], [3.596, 4.924, 20.951], [8.825, 8.407, 22.624], [5.328, 0.432, 22.816], [8.049, 8.972, 17.378], [8.078, 6.425, 13.905], [5.325, 5.682, 22.817], [7.668, 2.198, 14.585], [7.075, 9.818, 23.11], [8.905, 5.739, 19.786], [1.827, 7.152, 24.204], [5.698, 2.234, 20.708], [0.144, 4.376, 21.037], [1.822, 1.072, 14.708], [8.825, 0.431, 22.821], [8.638, 0.564, 18.091], [5.326, 1.903, 24.204], [7.598, 1.831, 20.496], [8.826, 1.903, 24.205], [5.325, 7.153, 24.206], [7.074, 6.006, 24.63], [4.518, 7.286, 19.518], [8.548, 5.38, 17.832], [5.069, 0.631, 19.771], [0.076, 0.755, 24.63], [1.827, 1.904, 24.203], [6.361, 1.96, 17.004], [1.041, 6.988, 20.393], [1.796, 5.166, 20.154], [7.074, 4.569, 23.105], [10.443, 9.665, 21.017], [0.077, 4.568, 23.104], [6.259, 8.962, 18.295], [7.25, 9.688, 21.009], [6.939, 4.318, 20.986], [8.877, 3.567, 20.466], [1.829, 5.682, 22.813], [10.597, 2.071, 18.161], [3.572, 8.446, 24.575], [8.825, 3.157, 22.621], [5.5, 5.492, 19.903], [1.851, 4.954, 16.906], [7.841, 1.457, 16.171], [10.244, 9.295, 16.868], [2.664, 5.765, 18.383], [8.89, 8.662, 19.205], [1.901, 8.313, 18.235], [1.144, 0.184, 18.804], [0.111, 5.485, 17.194], [4.135, 1.694, 17.711], [9.572, 3.724, 14.344], [5.95, 7.531, 15.635], [6.5, 5.549, 18.205], [3.3, 3.706, 16.718], [4.218, 7.719, 17.258], [5.734, 5.036, 14.605], [1.495, 1.284, 16.675], [7.616, 4.035, 12.134], [1.366, 3.571, 18.538], [1.46, 9.736, 17.149], [8.038, 4.638, 15.964], [1.791, 9.668, 15.253], [3.607, 4.167, 14.462], [7.676, 10.213, 15.766], [1.227, 4.05, 15.231], [7.028, 6.128, 15.242], [5.008, 3.385, 19.339]]}, "notes_on_the_results": {"known_limit": "Where our DFT code holds a lanthanide's 4f shell in the core, it uses pslibrary's PAW files with an added f projector. That projector was set by agreement with VASP, so a repeat in VASP isn't wholly independent. "}, "run_times": ["melt and quench of 2 cells with the learned potential PET-MAD, 64 runs (170 atoms): 2,576 to 5,684 s each on 4 vCPUs (AMD EPYC, Intel Xeon).", "r²SCAN relaxation in our DFT code, 128 runs (170 atoms): 158 to 1,750 s each on 16 vCPUs (AMD EPYC, Intel Xeon).", "HSE06 single point in our DFT code, 4 runs (170 atoms): 580 to 999 s each on 16 vCPUs (AMD EPYC, Intel Xeon)."]}